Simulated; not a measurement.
{"material": "amorphous Sc₀.₆Zr₀.₄O₁.₇ on monolayer WSe₂", "family": "amorphous insulators on monolayer channels", "design": {"channel": "WSe2", "host": "Sc", "guest": "Zr", "share": 0.4, "nitrogen": 0}, "what": "one periodic stack of amorphous Sc₀.₆Zr₀.₄O₁.₇ and monolayer WSe₂, with two interfaces", "formula": "Sc28W12Zr19H8O84Se24", "method": "A stack is periodic, with one perfect trigonal prismatic sheet of 12 formula units between the two faces of a film of the insulator. The film was melted and quenched alone by the learned potential PET-MAD, with every mass set to 25 u, and four hydrogens on each face, which extra anions balance (two H₂O in an oxide). Restraints kept it within 21 Å, the anions apart, and each hydrogen on an anion near its face. That potential, with D3's dispersion, laid the sheet on the film and set the stack's height. Then r²SCAN+rVV10 relaxed its atoms for up to about eight steps at Γ, and r²SCAN at one other k-point lined up the sheet and the film's middle by the potentials at their atoms. The insulator's edges are medians over 6 cells of the glass alone, which PET-MAD quenched and r²SCAN relaxed. They are from PBE0 with 1/ε∞ of exact exchange, in one snapshot of PET-MAD's zero-point and 300 K vibrations. The sheet is cut from the 2H crystal, as r²SCAN+rVV10 relaxes that. Its edges are the free sheet's in HSE06, each moved as spin–orbit coupling moves r²SCAN's. The code is our DFT code, but for the crystal, the spin–orbit shifts and the glass's ε∞, which are VASP's.", "check_against_measurements": {"summary": "This method failed its check, against 20 barriers for holes by photoemission on MoS₂ and WS₂ of one or more layers. A change of insulator was 1.31 eV off (root mean square), where 0.5 was allowed and predicting no change gives 1.28. The values were 1.0 eV off, and the worst, one each of TiO₂ and ZnO, 2.5 eV. Three changes of channel on silica were 0.95 eV off, against 0.57. Six conduction edges by internal photoemission were from 0.4 eV too low to 1.4 eV too high. These figures are from before hydrogen was tethered to the anions in the melt. The channel's gap, which the barrier for electrons subtracts, is unchecked, as are the density, the permittivity and the bonds.", "properties": {}}, "caveats": ["The barriers rest on the dipoles of the film's faces, which the potential and the assumed amount of hydrogen set, and the standard errors leave that out. The potential feels no long-range field, and nothing keeps a film unpolarised. So a stack's barriers are for the film's middle, between faces whose own can differ by 2 eV. An insulator that is grown on a sheet may meet it quite differently, and its screening of the sheet's gap isn't included.", "A stack has a gap if r²SCAN gives it over 0.3 eV at its one k-point. The others are averaged in, and the mean is unsound if they are the majority.", "By our own rule, a cell is partly crystallised if its cations' strongest Bragg peak is over half a perfect crystal's. Glassy ones have 0.15 to 0.4 of it, and some lie between.", "The hybrid's gaps of these glasses can miss those of real films by about 2 eV either way. Silica's is 9.9 eV against a measured 8.9 (Afanas'ev and Stesmans, 2000).", "The quick quench leaves defects in some films, such as molecules of water, or silicon with under four anions."], "this_stack": {"electron_barrier_ev": 1.114, "hole_barrier_ev": 2.759, "r2scan_gap_at_one_k_point_ev": 2.24}, "mean_of_all_stacks": {"electron_barrier_ev": 1.567, "hole_barrier_ev": 2.307, "percent_with_a_gap": 100.0}, "partly_crystallised": false, "strongest_bragg_peak_of_the_cations": 0.207, "closest_pair_across_without_hydrogen": {"atoms": "Se–O", "angstrom": 2.98}, "hydrogens_on_no_anion": 0, "oxygens_with_two_or_more_hydrogens": 0, "quench_ps": 14.1, "structure_from_learned_potential": {"lattice_angstrom": [[11.424, 0.0, 0.0], [-5.712, 9.894, 0.0], [0.0, 0.0, 23.197]], "sites_fractional": [["W", 0.1988, 0.6915, 0.0623], ["Se", 0.8651, 0.3603, 0.9899], ["Se", 0.8644, 0.3557, 0.1331], ["W", 0.3648, 0.0256, 0.0623], ["Se", 0.0311, 0.6911, 0.9919], ["Se", 0.0328, 0.6912, 0.135], ["W", 0.1979, 0.1903, 0.0623], ["Se", 0.8653, 0.8567, 0.9907], ["Se", 0.8653, 0.8606, 0.1341], ["W", 0.3655, 0.5254, 0.0622], ["Se", 0.0326, 0.1917, 0.9893], ["Se", 0.0332, 0.1952, 0.1307], ["W", 0.5326, 0.8587, 0.0623], ["Se", 0.2007, 0.5273, 0.9895], ["Se", 0.1987, 0.5243, 0.1328], ["W", 0.5329, 0.3586, 0.0631], ["Se", 0.1973, 0.0231, 0.9911], ["Se", 0.1986, 0.0255, 0.1347], ["W", 0.6988, 0.6914, 0.0632], ["Se", 0.3642, 0.3561, 0.9923], ["Se", 0.3646, 0.3581, 0.1341], ["W", 0.8653, 0.0255, 0.0612], ["Se", 0.5331, 0.6917, 0.9909], ["Se", 0.5305, 0.691, 0.1343], ["W", 0.6986, 0.1921, 0.0613], ["Se", 0.3659, 0.8586, 0.9911], ["Se", 0.3657, 0.8591, 0.1337], ["W", 0.8652, 0.5246, 0.0636], ["Se", 0.5317, 0.1926, 0.9904], ["Se", 0.5325, 0.1915, 0.1342], ["W", 0.0319, 0.8581, 0.0632], ["Se", 0.7001, 0.5252, 0.992], ["Se", 0.6983, 0.5249, 0.1353], ["W", 0.0326, 0.3604, 0.0604], ["Se", 0.698, 0.0245, 0.9897], ["Se", 0.6996, 0.0265, 0.1329], ["O", 0.494, 0.0757, 0.3124], ["Zr", 0.8749, 0.3518, 0.6683], ["Zr", 0.67, 0.1018, 0.811], ["Zr", 0.5367, 0.2966, 0.8515], ["O", 0.5685, 0.0127, 0.7365], ["O", 0.8903, 0.7891, 0.2868], ["Zr", 0.5916, 0.0537, 0.4875], ["O", 0.0091, 0.8732, 0.6129], ["Sc", 0.8596, 0.0826, 0.5916], ["O", 0.1534, 0.2552, 0.7609], ["Sc", 0.1597, 0.1601, 0.3609], ["Sc", 0.5855, 0.7527, 0.4296], ["O", 0.9327, 0.941, 0.7262], ["O", 0.6701, 0.9998, 0.554], ["O", 0.6656, 0.8454, 0.256], ["Zr", 0.0783, 0.5693, 0.305], ["O", 0.6049, 0.3654, 0.3478], ["O", 0.9028, 0.2407, 0.4626], ["O", 0.9552, 0.2911, 0.5805], ["O", 0.4884, 0.2954, 0.6592], ["Sc", 0.3139, 0.8903, 0.6071], ["O", 0.8767, 0.5453, 0.3054], ["Zr", 0.049, 0.8585, 0.3487], ["O", 0.5607, 0.4046, 0.5528], ["Sc", 0.5883, 0.4953, 0.6333], ["O", 0.0432, 0.3517, 0.6921], ["O", 0.5757, 0.9227, 0.8431], ["O", 0.9461, 0.7149, 0.4043], ["O", 0.4415, 0.3433, 0.7838], ["O", 0.3514, 0.1556, 0.877], ["O", 0.8688, 0.4567, 0.5961], ["O", 0.3061, 0.6873, 0.2677], ["O", 0.7343, 0.2988, 0.7304], ["O", 0.7207, 0.2856, 0.8554], ["Zr", 0.9749, 0.6641, 0.6233], ["Zr", 0.2456, 0.6263, 0.5121], ["O", 0.4398, 0.5088, 0.2841], ["O", 0.1889, 0.852, 0.885], ["O", 0.5085, 0.4996, 0.445], ["O", 0.7969, 0.4703, 0.4609], ["Sc", 0.1941, 0.4648, 0.7635], ["O", 0.6911, 0.7392, 0.5006], ["Sc", 0.1218, 0.053, 0.5627], ["O", 0.9431, 0.3862, 0.354], ["Sc", 0.7796, 0.3992, 0.3802], ["Sc", 0.4543, 0.7991, 0.7812], ["O", 0.9405, 0.1071, 0.2385], ["O", 0.9295, 0.6544, 0.84], ["Sc", 0.6707, 0.5385, 0.4964], ["Sc", 0.5158, 0.1634, 0.7136], ["O", 0.5234, 0.6142, 0.598], ["Sc", 0.9063, 0.0658, 0.4474], ["O", 0.087, 0.8464, 0.7641], ["Sc", 0.6035, 0.9656, 0.6595], ["O", 0.6527, 0.198, 0.408], ["O", 0.2152, 0.7696, 0.4522], ["O", 0.4463, 0.7476, 0.4883], ["O", 0.4399, 0.9853, 0.4184], ["O", 0.415, 0.9881, 0.5311], ["Sc", 0.8445, 0.4521, 0.8036], ["O", 0.1233, 0.2115, 0.4398], ["O", 0.0603, 0.5116, 0.7942], ["O", 0.2729, 0.0523, 0.6029], ["Sc", 0.84, 0.8096, 0.5668], ["O", 0.6858, 0.4731, 0.8064], ["O", 0.5599, 0.5689, 0.7081], ["Sc", 0.1387, 0.6953, 0.7476], ["O", 0.1099, 0.2971, 0.3354], ["O", 0.9284, 0.0079, 0.5274], ["Zr", 0.9687, 0.1389, 0.7278], ["O", 0.0423, 0.5152, 0.4805], ["O", 0.137, 0.7126, 0.5606], ["O", 0.7854, 0.6578, 0.6428], ["Sc", 0.5127, 0.473, 0.3543], ["O", 0.098, 0.0282, 0.2871], ["O", 0.4918, 0.1299, 0.8016], ["Zr", 0.0127, 0.6921, 0.48], ["O", 0.7448, 0.878, 0.621], ["O", 0.0812, 0.0038, 0.8421], ["Zr", 0.9585, 0.2612, 0.2857], ["O", 0.1943, 0.5821, 0.3717], ["O", 0.2299, 0.0153, 0.384], ["O", 0.3971, 0.5898, 0.8022], ["O", 0.1603, 0.7999, 0.6672], ["O", 0.3547, 0.2859, 0.3791], ["O", 0.2505, 0.4702, 0.47], ["Zr", 0.8499, 0.9529, 0.2894], ["O", 0.2911, 0.0868, 0.7295], ["Sc", 0.3254, 0.2789, 0.719], ["O", 0.0533, 0.1338, 0.6365], ["O", 0.7983, 0.0919, 0.3265], ["O", 0.9528, 0.9851, 0.3744], ["Zr", 0.5588, 0.5575, 0.7964], ["O", 0.2732, 0.6395, 0.718], ["Sc", 0.9316, 0.8295, 0.8078], ["O", 0.5644, 0.796, 0.708], ["Sc", 0.1164, 0.9508, 0.6898], ["O", 0.3003, 0.4175, 0.6727], ["O", 0.6903, 0.9665, 0.4348], ["O", 0.3777, 0.1827, 0.4827], ["Sc", 0.4067, 0.6295, 0.6624], ["O", 0.4363, 0.8036, 0.6133], ["O", 0.8558, 0.1354, 0.7911], ["O", 0.0328, 0.4351, 0.2434], ["O", 0.6189, 0.6819, 0.3563], ["Sc", 0.5696, 0.7848, 0.5584], ["O", 0.9553, 0.5548, 0.6973], ["Zr", 0.2708, 0.9967, 0.8205], ["Sc", 0.2792, 0.9756, 0.4704], ["O", 0.867, 0.6572, 0.5386], ["Zr", 0.1552, 0.3464, 0.6123], ["O", 0.8058, 0.1296, 0.6683], ["O", 0.0929, 0.9037, 0.4986], ["O", 0.5248, 0.4746, 0.8834], ["O", 0.4884, 0.811, 0.3597], ["O", 0.156, 0.776, 0.3185], ["Zr", 0.8627, 0.3581, 0.5185], ["Sc", 0.3051, 0.7912, 0.375], ["O", 0.2332, 0.2698, 0.5524], ["Sc", 0.6133, 0.023, 0.3573], ["O", 0.5002, 0.0671, 0.638], ["Zr", 0.3252, 0.3316, 0.4727], ["O", 0.7338, 0.7398, 0.7878], ["O", 0.3078, 0.8427, 0.7902], ["Sc", 0.7293, 0.7704, 0.6996], ["O", 0.24, 0.5408, 0.5875], ["Sc", 0.472, 0.1957, 0.5764], ["Sc", 0.0868, 0.3882, 0.416], ["Zr", 0.4975, 0.6985, 0.2898], ["Zr", 0.4606, 0.1663, 0.3743], ["O", 0.6616, 0.2284, 0.5311], ["H", 0.1313, 0.0388, 0.2482], ["H", 0.832, 0.5101, 0.2689], ["H", 0.8257, 0.6951, 0.294], ["H", 0.3115, 0.7482, 0.2374], ["H", 0.0163, 0.695, 0.8601], ["H", 0.1009, 0.0829, 0.8639], ["H", 0.2298, 0.7963, 0.8821], ["H", 0.4395, 0.4567, 0.8992]]}, "structure_after_r2scan": {"lattice_angstrom": [[11.424, 0.0, 0.0], [-5.712, 9.894, 0.0], [0.0, 0.0, 23.197]], "sites_fractional": [["W", 0.1881, 0.7686, 0.0615], ["Se", 0.8548, 0.4365, 0.9904], ["Se", 0.8553, 0.4351, 0.1347], ["W", 0.3547, 0.1018, 0.062], ["Se", 0.0196, 0.7677, 0.9904], ["Se", 0.0228, 0.769, 0.1344], ["W", 0.1874, 0.2669, 0.0621], ["Se", 0.8533, 0.9333, 0.99], ["Se", 0.8533, 0.9338, 0.1332], ["W", 0.3522, 0.6016, 0.0627], ["Se", 0.0211, 0.2681, 0.9896], ["Se", 0.0208, 0.2676, 0.1327], ["W", 0.5215, 0.9356, 0.0627], ["Se", 0.187, 0.6018, 0.9895], ["Se", 0.1857, 0.6015, 0.134], ["W", 0.5223, 0.4365, 0.0628], ["Se", 0.1876, 0.1007, 0.9899], ["Se", 0.1881, 0.1013, 0.1342], ["W", 0.6865, 0.7667, 0.0625], ["Se", 0.3537, 0.4363, 0.9918], ["Se", 0.3534, 0.4343, 0.1346], ["W", 0.8536, 0.1008, 0.0617], ["Se", 0.5198, 0.7682, 0.9905], ["Se", 0.5187, 0.7665, 0.1344], ["W", 0.6895, 0.2685, 0.0626], ["Se", 0.3561, 0.9362, 0.9899], ["Se", 0.3539, 0.9347, 0.1342], ["W", 0.8541, 0.6019, 0.0632], ["Se", 0.5239, 0.2703, 0.9911], ["Se", 0.5217, 0.2684, 0.1343], ["W", 0.0212, 0.9349, 0.0622], ["Se", 0.689, 0.6022, 0.9905], ["Se", 0.6875, 0.6016, 0.1355], ["W", 0.0213, 0.4355, 0.0619], ["Se", 0.687, 0.1012, 0.99], ["Se", 0.6891, 0.1018, 0.1349], ["O", 0.4955, 0.0376, 0.3086], ["Zr", 0.8713, 0.3327, 0.6699], ["Zr", 0.6674, 0.0758, 0.8119], ["Zr", 0.533, 0.2684, 0.8529], ["O", 0.5664, 0.9912, 0.7366], ["O", 0.9182, 0.7896, 0.2801], ["Zr", 0.5945, 0.0325, 0.4873], ["O", 0.0115, 0.8516, 0.6118], ["Sc", 0.8649, 0.0631, 0.5928], ["O", 0.1544, 0.2326, 0.7616], ["Sc", 0.1755, 0.1513, 0.3643], ["Sc", 0.5879, 0.7271, 0.4297], ["O", 0.9315, 0.9199, 0.7255], ["O", 0.6747, 0.9849, 0.5546], ["O", 0.6659, 0.8283, 0.2568], ["Zr", 0.0807, 0.5504, 0.3057], ["O", 0.6053, 0.3383, 0.3422], ["O", 0.9023, 0.2208, 0.463], ["O", 0.9512, 0.2717, 0.5821], ["O", 0.4869, 0.2751, 0.6559], ["Sc", 0.3142, 0.8702, 0.6086], ["O", 0.8796, 0.5304, 0.3034], ["Zr", 0.0684, 0.8531, 0.3453], ["O", 0.5429, 0.3808, 0.5457], ["Sc", 0.5871, 0.4749, 0.6307], ["O", 0.0389, 0.33, 0.6943], ["O", 0.5764, 0.895, 0.8421], ["O", 0.9632, 0.7065, 0.4008], ["O", 0.4587, 0.3165, 0.7768], ["O", 0.3447, 0.1291, 0.8762], ["O", 0.8585, 0.4316, 0.5963], ["O", 0.3102, 0.6689, 0.2702], ["O", 0.7319, 0.2807, 0.7321], ["O", 0.7172, 0.2567, 0.8574], ["Zr", 0.9749, 0.6442, 0.6219], ["Zr", 0.2503, 0.6113, 0.514], ["O", 0.4339, 0.484, 0.2887], ["O", 0.189, 0.8246, 0.8838], ["O", 0.517, 0.4949, 0.444], ["O", 0.7985, 0.4521, 0.4572], ["Sc", 0.1945, 0.4425, 0.7628], ["O", 0.6972, 0.7225, 0.5002], ["Sc", 0.1404, 0.0482, 0.5577], ["O", 0.9479, 0.3672, 0.3538], ["Sc", 0.7801, 0.3749, 0.3776], ["Sc", 0.4528, 0.7734, 0.7803], ["O", 0.9722, 0.087, 0.2454], ["O", 0.9377, 0.6351, 0.838], ["Sc", 0.6749, 0.5208, 0.4948], ["Sc", 0.5133, 0.1451, 0.7155], ["O", 0.5207, 0.5935, 0.5973], ["Sc", 0.9137, 0.05, 0.4467], ["O", 0.0885, 0.8276, 0.762], ["Sc", 0.6044, 0.9484, 0.6597], ["O", 0.6547, 0.1749, 0.4025], ["O", 0.2203, 0.7493, 0.4534], ["O", 0.4521, 0.7323, 0.4887], ["O", 0.4444, 0.9669, 0.4185], ["O", 0.4176, 0.9723, 0.5317], ["Sc", 0.8449, 0.4278, 0.8091], ["O", 0.1269, 0.1968, 0.4424], ["O", 0.0577, 0.4862, 0.794], ["O", 0.2683, 0.0291, 0.6093], ["Sc", 0.8538, 0.7981, 0.5621], ["O", 0.6896, 0.4546, 0.8165], ["O", 0.562, 0.5454, 0.7062], ["Sc", 0.1356, 0.673, 0.7483], ["O", 0.1229, 0.2859, 0.3388], ["O", 0.9382, 0.9955, 0.5267], ["Zr", 0.968, 0.1174, 0.7285], ["O", 0.0439, 0.4942, 0.482], ["O", 0.1385, 0.6933, 0.5601], ["O", 0.7845, 0.6344, 0.6404], ["Sc", 0.5195, 0.4524, 0.3551], ["O", 0.171, 0.0382, 0.2913], ["O", 0.4895, 0.1023, 0.8031], ["Zr", 0.0154, 0.6718, 0.4772], ["O", 0.7503, 0.8569, 0.6179], ["O", 0.0773, 0.9765, 0.8432], ["Zr", 0.9748, 0.2432, 0.2862], ["O", 0.195, 0.5628, 0.3739], ["O", 0.2423, 0.0002, 0.3879], ["O", 0.3989, 0.5632, 0.799], ["O", 0.1603, 0.7776, 0.6668], ["O", 0.3682, 0.2687, 0.3894], ["O", 0.257, 0.4552, 0.4717], ["Zr", 0.8488, 0.9296, 0.2896], ["O", 0.2924, 0.067, 0.7301], ["Sc", 0.3246, 0.2575, 0.7182], ["O", 0.0544, 0.1164, 0.6378], ["O", 0.8062, 0.0772, 0.3236], ["O", 0.965, 0.9729, 0.3707], ["Zr", 0.5612, 0.53, 0.7949], ["O", 0.2724, 0.6202, 0.7184], ["Sc", 0.932, 0.8071, 0.8059], ["O", 0.566, 0.7753, 0.7062], ["Sc", 0.119, 0.9326, 0.6866], ["O", 0.2974, 0.4015, 0.6764], ["O", 0.6967, 0.947, 0.4334], ["O", 0.3295, 0.1415, 0.5018], ["Sc", 0.4055, 0.6108, 0.6621], ["O", 0.4383, 0.7856, 0.6121], ["O", 0.8548, 0.1151, 0.7913], ["O", 0.0387, 0.4159, 0.2448], ["O", 0.628, 0.6643, 0.3543], ["Sc", 0.5767, 0.7675, 0.5588], ["O", 0.9571, 0.5347, 0.6955], ["Zr", 0.268, 0.9724, 0.8198], ["Sc", 0.2791, 0.9534, 0.4708], ["O", 0.8689, 0.6356, 0.5364], ["Zr", 0.1505, 0.3312, 0.6159], ["O", 0.8051, 0.1067, 0.6692], ["O", 0.0909, 0.8785, 0.4988], ["O", 0.4985, 0.4331, 0.8797], ["O", 0.492, 0.7863, 0.3609], ["O", 0.1665, 0.7592, 0.3189], ["Zr", 0.8627, 0.3389, 0.519], ["Sc", 0.3105, 0.7697, 0.376], ["O", 0.2311, 0.2643, 0.5561], ["Sc", 0.6222, 0.9989, 0.3567], ["O", 0.5009, 0.049, 0.6388], ["Zr", 0.3351, 0.3232, 0.479], ["O", 0.7347, 0.7123, 0.7849], ["O", 0.3072, 0.819, 0.7897], ["Sc", 0.7305, 0.7477, 0.697], ["O", 0.2393, 0.525, 0.59], ["Sc", 0.4658, 0.1718, 0.5767], ["Sc", 0.0903, 0.37, 0.4186], ["Zr", 0.499, 0.676, 0.29], ["Zr", 0.4643, 0.1366, 0.3662], ["O", 0.6582, 0.2111, 0.5262], ["H", 0.1522, 0.0527, 0.2519], ["H", 0.8315, 0.4802, 0.2694], ["H", 0.8701, 0.6908, 0.2821], ["H", 0.3184, 0.7443, 0.2479], ["H", 0.0239, 0.6776, 0.859], ["H", 0.098, 0.0537, 0.8668], ["H", 0.2366, 0.7749, 0.8816], ["H", 0.407, 0.4059, 0.8905]]}, "definitions": "The barrier for holes is the channel's valence edge less the insulator's, and that for electrons is the insulator's conduction edge less the channel's. By our own rule, the glass's valence edge passes over one filled level for every 20 anions, which in oxides usually puts it 0.2 to 0.7 eV under the highest, and with nitrogen can put it further. Its conduction edge passes over up to as many empty levels that are spread over fewer than ten atoms.", "run_times": ["r²SCAN and HSE06 on the channel in our DFT code, 2 runs (3 to 12 atoms): 24 to 45 s each on 16 vCPUs (AMD EPYC, Intel Xeon).", "melt, quench and vibrations of the glass with PET-MAD, 6 runs (108 atoms): 1,836 to 2,384 s each on 4 vCPUs (AMD EPYC).", "r²SCAN relaxation of the glass in our DFT code, 6 runs (108 atoms): 117 to 609 s each on 16 vCPUs (AMD EPYC, Intel Xeon).", "levels of the glass in our DFT code, once with HSE06 and twice with dielectric-dependent PBE0, 6 runs (108 atoms): 247 to 283 s each on 16 vCPUs (AMD EPYC).", "melt and quench of the film with PET-MAD, 16 runs (139 atoms): 2,027 to 5,339 s each on 4 vCPUs (AMD EPYC).", "relaxation of the sheet on the film with PET-MAD and D3, 16 runs (175 atoms): 503 to 1,194 s each on 4 vCPUs (AMD EPYC).", "r²SCAN+rVV10 relaxation of the stack in our DFT code, 16 runs (175 atoms): 86 to 347 s each on 16 vCPUs (AMD EPYC)."]}